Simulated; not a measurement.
{"formula": "La2Mg16Ru", "space_group": "R3m", "property": "relaxed structure and formation energy", "method": {"name": "r²SCAN", "program": "dft", "known_error": "On alloys and other crystals with few anions or none in our tests, it missed measured formation enthalpies by 0.05 eV per atom and volumes by 1.5% on average. Its competing phases and elements may have used any of our builds. Put on one zero, their energies agreed within 0.13 meV per atom in nine of ten, but about one magnetic run in fifty ended in another state."}, "notes": ["A learned potential took the relaxation's first steps, and DFT finished it. No distortion of lower symmetry was looked for, except any that an order of spins or orbitals brings, so the crystal may be unstable against one.", "The hull is built from a list of measured and predicted phases of these elements, in the same method. Most of those were relaxed by a learned potential and then loosely by DFT, which in a few left the potential's cell as it was.", "In our tests the cohesive energies of 22 transition metals missed by 0.4 eV per atom on average, and a compound carries its elements' errors in proportion.", "The states at the Fermi level are averaged over about 0.1 eV.", "A label such as La1 counts that element's sites, in the structure's order.", "The formation energy is relative to double hcp La, hcp Mg and hcp Ru.", "Our list of phases has no other structure of this formula, so none was compared."], "structure": {"cell": {"a": 10.351, "c": 14.789}, "sites": [["La", "3a", 0, 0, 0], ["La", "3a", 0, 0, 0.3686], ["Mg", "3a", 0, 0, 0.6359], ["Mg", "9b", 0.1636, 0.8364, 0.1873], ["Mg", "9b", 0.1644, 0.8356, 0.8801], ["Mg", "9b", 0.1698, 0.8302, 0.5343], ["Mg", "18c", 0.0389, 0.3715, 0.3699], ["Ru", "3a", 0, 0, 0.8318]], "relaxed_in": "r²SCAN", "before_relaxation": {"source": "a calculated one from the Alexandria database", "space_group": "R3m", "cell": {"a": 10.333, "c": 14.908}, "sites": [["La", "3a", 0, 0, 0], ["La", "3a", 0, 0, 0.3666], ["Mg", "3a", 0, 0, 0.6302], ["Mg", "9b", 0.1639, 0.8361, 0.1851], ["Mg", "9b", 0.1644, 0.8356, 0.8779], ["Mg", "9b", 0.1713, 0.8287, 0.5317], ["Mg", "18c", 0.0376, 0.3703, 0.3672], ["Ru", "3a", 0, 0, 0.8252]]}}, "values": {"formation_energy_eV_per_atom": -0.041, "energy_above_hull_meV_per_atom": 64, "cohesive_energy_eV_per_atom": 2.23, "band_gap_eV": 0.0, "states_at_fermi_level_per_eV_per_atom": 0.45, "unenhanced_sommerfeld_coefficient_mJ_per_K2_per_mol_of_atoms": 1.06, "density_g_per_cm3": 2.79, "volume_Å3_per_atom": 24.08, "magnetic_order": "none", "dimensions_of_bonding": 3, "is_polar": true, "nearest_neighbours_Å": {"La–Ru": 2.49, "Mg–Mg": 2.88, "Mg–Ru": 2.9, "La–Mg": 3.44}, "neighbours": {"La1": "1 Ru at 2.49 Å and 12 Mg (3 at 3.44, 3 at 3.52 and 6 at 3.71 Å)", "La2": "19 Mg at 3.66 to 3.97 Å", "Mg1": "1 Ru at 2.90 Å, 12 Mg (6 at 3.21, 3 at 3.39 and 3 at 3.49 Å) and 1 La at 3.95 Å", "Mg2": "9 Mg at 3.01 to 3.49 Å and 3 La (1 at 3.78, 1 at 3.97 and 1 at 4.04 Å)", "Mg3": "8 Mg at 2.95 to 3.14 Å, 1 Ru at 3.03 Å and 2 La at 3.44 and 3.80 Å", "Mg4": "9 Mg at 2.88 to 3.39 Å, 1 Ru at 2.98 Å and 2 La at 3.52 and 3.91 Å [icosahedron]", "Mg5": "9 Mg at 2.88 to 3.21 Å, 1 Ru at 3.60 Å and 2 La at 3.66 and 3.71 Å", "Ru": "1 La at 2.49 Å and 7 Mg (1 at 2.90, 3 at 2.98 and 3 at 3.03 Å)"}, "lowest_mixture_of_other_formulas": [{"formula": "La2Mg17", "space_group": "P6_3/mmc", "share_of_atoms": 0.792, "formation_energy_eV_per_atom": -0.093, "structure_is_from": "the Materials Project"}, {"formula": "LaMg4Ru", "space_group": "Pmma", "share_of_atoms": 0.132, "formation_energy_eV_per_atom": -0.157, "structure_is_from": "Alexandria"}, {"formula": "Mg3Ru2", "space_group": "P4_132", "share_of_atoms": 0.077, "formation_energy_eV_per_atom": -0.138, "structure_is_from": "the Materials Project"}], "energy_above_that_mixture_meV_per_atom": 64}, "notes_on_the_results": {"notes": ["No moments survive from a start with parallel spins."]}, "run_times": {"relaxation_and_ground_state": ["The learned potential PET-MAD, first guess at the structure, which DFT may not use (19 atoms): 13 s on 4 vCPUs (AMD EPYC).", "r²SCAN single point, 2 runs (19 atoms): 26 s (80 k-points, light settings) and 56 s (3×3×3 k-mesh, spin-polarised) on 4 vCPUs (Intel Xeon).", "r²SCAN single point, 2 runs (19 atoms): 7 s (80 k-points, spin-polarised, light settings) and 9 s (200 k-points) on 16 vCPUs (AMD EPYC).", "r²SCAN relaxation (19 atoms, 108 k-points, 7 steps): 15 s on 16 vCPUs (AMD EPYC).", "r²SCAN single point with band energies (19 atoms, 108 k-points, bands at 69 k-points): 25 s on 16 vCPUs (Intel Xeon).", "Together these used 21 vCPU-minutes."]}}